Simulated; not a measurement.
{"reaction": "[TiO(H₂O)₅]²⁺ + C₂H₄O₃ ⇌ [Ti(C₂H₃O₃)(OH)(H₂O)₄]²⁺ + H₂O", "what": "Exchange of hydroxide, oxide or water for C₂H₄O₃, to give Ti(IV) with 1 × glycolate, at a net charge of +2", "ligand": {"name": "glycolate", "as_a_neutral_molecule": "C₂H₄O₃", "SMILES_without_its_movable_protons,_and_with_its_donors_numbered": "[O-:1]CC([O-:2])=[O:3]"}, "about": "An equilibrium in water at 25 °C and infinite dilution, of the sort that decides what wet etches, cleans and polishes dissolve and keep in solution. A complex here has one central atom, and is given in its lowest form found, with whatever number of bound waters that has. Ions and ligands are crossed to fill series, so many of these species would really precipitate, polymerise or react further, or form too slowly to be seen, and none of that is considered.", "series": ["Exchange of hydroxide, oxide or water for C₂H₄O₃, to give M(IV) with 1 × glycolate, at a net charge of +2", "Exchange of hydroxide, oxide or water for L, with a charge of 0, to give Ti(IV) with 1 × L, at a net charge of +2", "Exchange of hydroxide, oxide or water for C₂H₄O₃, to give Ti(IV) with n × glycolate, at a net charge of +2", "Exchange of hydroxide, oxide or water for C₂H₄O₃, to give Ti(IV) with 1 × glycolate, at a net charge of q"], "method": {"solvent": "There are two models of the water, both inside a continuum. The fuller one gives each solute 12 explicit outer waters, beyond any that are bound to its centre. The other has no outer waters. The continuum has no hydrogen bonds, and hydrates small or highly charged ions too weakly, so without outer waters a reaction that neutralises charge is often too favourable by many powers of ten.", "structures": "The learned potential OrbMol-v2, with a cheap continuum and corrections from DFT, searched the number of bound waters, the donors, the protons' places, the shape and the conformation. The lowest forms were then relaxed in B3LYP-D4 by PySCF, in C-PCM water with SMD's radii, with def2-SVP on H to F, def2-TZVP on heavier atoms (less the main groups' f functions), and diffuse functions on N, chalcogens and halogens. They were ranked by their free energy in ωB97M-V, the main method, less 8 kJ/mol for each bound water, which is our estimate of its gain from outer waters. The lowest was given outer waters, as were any close second and any likely form with one or two more bound waters, which may last only among outer ones. The lowest of those was then taken, by that method and the potential's vibrations, or by DFT's own where those were in doubt. It's used in every method. The model with no outer waters uses the form from which that cluster was begun, which needn't be its own lowest. Except under its clusters, a species is described below as it is with no outer waters.", "outer_waters": "The learned potential searched about 250 arrangements of the outer waters on that form, and B3LYP-D4 relaxed the whole of the likeliest cluster in which the solute keeps its protons and ligands. Its vibrations are from one-sided differences of DFT's forces, less the potential's estimate of their anharmonic error. A solute X has the chemical potential of X(H₂O)₁₂, less that of (H₂O)₁₂ at a twelfth of the liquid's concentration. One minimum so stands for the liquid's many arrangements. Bound waters may come off as it relaxes, which leaves more than 12 outer ones, and those further ones are subtracted at water's own chemical potential. The solute's conformation isn't searched again among the waters, so it may keep an inner hydrogen bond that they would really open. A free ligand, or an ion with only water's ligands, usually has the mean of two or three independent searches. Any CCSD(T) value with outer waters is ωB97M-V's, plus what CCSD(T) changes in the reaction without them, in which each proton is for this counted as H₃O⁺ less H₂O. There is none if a species has another form among the waters.", "free_energies": "All methods share the terms for nuclear motion: a rigid rotor with B3LYP-D4's unscaled harmonic vibrations, from differences of its forces, with Grimme's free-rotor entropy for modes under about 100 cm⁻¹. Small imaginary wavenumbers, which waters' nearly free turns often give, count as real. The terms include the spin's multiplicity and the symmetry number, which for a complex and its clusters is that of its donors on the nearest ideal polyhedron, halved if it's chiral and its ligand isn't. A linear complex has the whole molecule's, if that is larger. Other forms, conformers and orbital degeneracy aren't counted. Solutes are at 1 mol/L, and water is the pure liquid.", "stand_ins": "So it searched again, with a closed-shell element standing in for the centre, for the outer waters of [TiO(H₂O)₅]²⁺, and for the outer waters of [Ti(C₂H₃O₃)(OH)(H₂O)₄]²⁺. DFT relaxed both results with the real element, and the second was taken if it was clearly lower or a new form.", "energies": "Final energies are single points by PySCF, in the def2-TZVPD basis with density fitting, in SMD's continuum of water at 25 °C, with SMD18's radii for Br and I and at least 2 Å for each metal. Elements past Kr have def2's scalar-relativistic core potentials, and there is no other relativity, no spin–orbit coupling and no counterpoise correction. The second continuum is C-PCM, with 1.2 times the van der Waals radii (1.32 Å for H, and at least 2.4 Å for metals) and no surface tensions. The values in a vacuum are on the same structures. There most ions with two or more negative charges don't bind their last electrons, which only the basis holds in. CCSD(T) is a composite estimate of its basis limit in a vacuum, with ωB97M-V's solvation energy added: Hartree–Fock in quadruple zeta, MP2's correlation extrapolated from triple and quadruple zeta (both by PySCF), and Psi4's DLPNO-CCSD(T) less its local MP2 in triple zeta, with its normal cut-offs, but for a tight one on pairs and looser ones on triples. The bases are jun-cc-pV(n+d)Z for H, B to F and Al to Cl, cc-pwCVnZ for the d block, and aug-cc-pwCVnZ less its highest diffuse shell for the heavier p block, with core potentials from Cu on. The d block's outer cores and the heavier p block's d shells are correlated, and other cores are frozen. On 14 small reactions of ours, the local approximation was 0.014 eV (0.6% of their mean size) from canonical CCSD(T) on average, and at most 0.04 eV (3%), and bound every complex a little too weakly. The local approximation can err more for a metal's oxo ions than for other species. On seven such reactions it was within 0.04 eV of canonical CCSD(T) for four, and off by 1.0, 2.2 and 2.3 powers of ten for the rest, the last being for HMnO₄'s pKa with no outer waters, which it puts at −2.0 against the canonical −4.3 (about 50% off).", "water": "With outer waters, a water molecule's chemical potential is the step from (H₂O)₁₂ to (H₂O)₁₃, by the means of about 16 searches of each. Without them, it's that of one molecule in the continuum, at 55.34 mol/L.", "properties": "Charges, spins and Wiberg's bond orders are of ωB97M-V's orbitals in SMD, in intrinsic atomic orbitals that are built on the free atoms' Hartree–Fock orbitals. The frontier levels are that calculation's too, where the lowest empty one is often a diffuse state, and the dipole is about the centre of mass.", "tests": "Of 464 species that were searched again with twice the starts, 13 came out over 14 kJ/mol lower with outer waters, which is 2.5 powers of ten in a constant, and 13 as much higher. The largest fall was 25 kJ/mol. Of 925 searches of outer waters on ions that had several, 1 ended over 25 kJ/mol above their middle one, or the lower of two. Such a stray is left out, but wouldn't be noticed in a complex with a ligand, which nearly always has only one. In 189 reactions with no outer waters, ωB97M-V/def2-QZVPPD was 2.9 kJ/mol from the main method on average (4.2% of their free energies' mean size). In 189 reactions with no outer waters, ωB97M-V by Psi4 was 0.9 kJ/mol from the main method on average (1.3% of their free energies' mean size).", "runs": "The runs below include those on rival forms, whose warnings needn't apply to the forms that are used."}, "results": [{"model": "with 12 outer waters", "equation": "[TiO(H₂O)₅]²⁺ + C₂H₄O₃ ⇌ [Ti(C₂H₃O₃)(OH)(H₂O)₄]²⁺ + H₂O", "known_error": "We found too few measured constants of this sort to check it. As a rough guide, this is the check of our binding constants. Against 553 binding constants that were measured, or follow from measured constants, ωB97M-V's values with 12 outer waters were 2.5 powers of ten off on average (50% of their mean size), with a mean error of +1.8.", "scatter": "Independent searches of one solute's outer waters scatter by about 6 kJ/mol, which here is a standard deviation of about 1.4 in the value.", "log₁₀ K of exchange": {"ωB97M-V": 1.6, "PBE0-D3(BJ)": 2.0, "r²SCAN-D4": 3.2}}, {"model": "with no outer waters", "equation": "[TiO(H₂O)₅]²⁺ + C₂H₄O₃ ⇌ [Ti(C₂H₃O₃)(OH)(H₂O)₄]²⁺ + H₂O", "known_error": "We found too few measured constants of this sort to check it. As a rough guide, this is the check of our binding constants. Against 553 binding constants that were measured, or follow from measured constants, ωB97M-V's values with no outer waters were 9.3 powers of ten off on average (185% of their mean size), with a mean error of +9.3.", "log₁₀ K of exchange": {"ωB97M-V": -1.5, "PBE0-D3(BJ)": 0.3, "r²SCAN-D4": 1.7, "LC-ωPBE-D3(BJ)": -2.0}, "in_another_continuum": {"ωB97M-V in C-PCM": -0.7}}], "free_energy's_parts_kJ_per_mol": {"ωB97M-V energy in a vacuum": -87.5, "ωB97M-V SMD solvation": 70.8, "B3LYP-D4 nuclear motion, with spin and symmetry": 25.0, "total with no outer waters": 8.4, "ωB97M-V change to the model with outer waters": -17.8, "total with 12 outer waters": -9.4}, "species": [{"species": "[TiO(H₂O)₅]²⁺", "spin": "singlet", "coordination_number": 6, "shape": "octahedral", "opposite_each_other": ["H₂O and H₂O", "H₂O and H₂O", "H₂O and O"], "bonds_to_the_centre": [{"donor": "O", "B3LYP-D4_lengths_Å": [1.616], "ωB97M-V_bond_orders": [2.12]}, {"donor": "H₂O", "B3LYP-D4_lengths_Å": [2.069, 2.074, 2.078, 2.078, 2.309], "ωB97M-V_bond_orders": [0.4, 0.4, 0.39, 0.39, 0.18]}], "ωB97M-V_charges_e": {"Ti": 1.46, "H₂O, on average": 0.22, "O": -0.54}, "most_positive_proton": {"on": "O", "ωB97M-V_charge_e": 0.457, "B3LYP-D4_bond_length_Å": 0.972}, "ωB97M-V_levels_eV": {"highest filled": -12.238, "lowest empty": -0.121}, "ωB97M-V_dipole_D": 10.23, "ωB97M-V_SMD_solvation_energy_kJ_per_mol": -983.9, "CCSD_T1_diagnostic": 0.0226, "B3LYP-D4_zero_point_energy_kJ_per_mol": 331.2, "symmetry_number": 4, "searched": {"relaxations by the learned potential": 264, "constitutions ranked by DFT": 16, "forms that DFT began to relax": 6}, "other_forms": [{"form": "[Ti(OH)₂(H₂O)₄]²⁺", "spin": "singlet", "shape": "octahedral", "donors": {"H₂O": 4, "OH": 2}, "free_energy_above_it_with_no_outer_waters_kJ_per_mol": {"ωB97M-V": 10.5, "PBE0-D3(BJ)": 5.5, "r²SCAN-D4": -2.2, "LC-ωPBE-D3(BJ)": 15.5}}, {"form": "[TiO(H₂O)₆]²⁺", "spin": "singlet", "shape": "pentagonal bipyramidal", "donors": {"O": 1, "H₂O": 6}, "free_energy_above_it_with_no_outer_waters_kJ_per_mol": {"ωB97M-V": 32.3, "PBE0-D3(BJ)": 35.7, "r²SCAN-D4": 27.1, "LC-ωPBE-D3(BJ)": 39.4}}], "forms_compared_with_outer_waters": {"about": "Each is from its own search, and as DFT left it. Their free energies are by ωB97M-V and the learned potential's vibrations, and are unsure by about 10 kJ/mol. ", "forms": [{"form": "[TiO(H₂O)₅]²⁺", "spin": "singlet", "shape": "octahedral", "donors": {"H₂O": 5, "O": 1}, "free_energy_kJ_per_mol": 0}, {"form": "[Ti(OH)₂(H₂O)₄]²⁺", "spin": "singlet", "shape": "octahedral", "donors": {"H₂O": 4, "OH": 2}, "free_energy_kJ_per_mol": 2}, {"form": "[TiO(H₂O)₆]²⁺", "spin": "singlet", "shape": "pentagonal bipyramidal", "donors": {"H₂O": 6, "O": 1}, "free_energy_kJ_per_mol": 41}]}, "its_clusters_with_outer_waters": [{"hydrogen_bonds_given_to_the_outer_waters": 9, "hydrogen_bonds_taken_from_them": 2, "ωB97M-V_charge_on_them_e": 0.73, "B3LYP-D4_bonds_to_the_centre_Å": {"O": [1.625], "H₂O": [2.032, 2.038, 2.077, 2.08, 2.508]}, "ωB97M-V_chemical_potential_less_that_with_no_outer_waters_kJ_per_mol": -43.9}, {"hydrogen_bonds_given_to_the_outer_waters": 10, "hydrogen_bonds_taken_from_them": 2, "ωB97M-V_charge_on_them_e": 0.79, "B3LYP-D4_bonds_to_the_centre_Å": {"O": [1.629], "H₂O": [2.034, 2.04, 2.065, 2.065, 2.54]}, "ωB97M-V_chemical_potential_less_that_with_no_outer_waters_kJ_per_mol": -38.7}]}, {"species": "C₂H₄O₃", "spin": "singlet", "the_ligands'_movable_protons_are_on": {"alcohol O": 1, "carboxyl O": 1}, "most_positive_proton": {"on": "O", "ωB97M-V_charge_e": 0.424, "B3LYP-D4_bond_length_Å": 0.982}, "ωB97M-V_most_negative_donor's_charge_e": -0.62, "ωB97M-V_levels_eV": {"highest filled": -10.455, "lowest empty": 0.948}, "ωB97M-V_dipole_D": 5.84, "ωB97M-V_SMD_solvation_energy_kJ_per_mol": -55.4, "CCSD_T1_diagnostic": 0.0144, "B3LYP-D4_zero_point_energy_kJ_per_mol": 174.5, "symmetry_number": 1, "searched": {"relaxations by the learned potential": 132, "constitutions ranked by DFT": 1, "forms that DFT began to relax": 4}, "its_clusters_with_outer_waters": [{"hydrogen_bonds_given_to_the_outer_waters": 2, "hydrogen_bonds_taken_from_them": 3, "ωB97M-V_charge_on_them_e": 0.04, "ωB97M-V_chemical_potential_less_that_with_no_outer_waters_kJ_per_mol": 9.9}, {"hydrogen_bonds_given_to_the_outer_waters": 2, "hydrogen_bonds_taken_from_them": 3, "ωB97M-V_charge_on_them_e": 0.03, "ωB97M-V_chemical_potential_less_that_with_no_outer_waters_kJ_per_mol": 11.9}, {"hydrogen_bonds_given_to_the_outer_waters": 2, "hydrogen_bonds_taken_from_them": 4, "ωB97M-V_charge_on_them_e": 0.0, "ωB97M-V_chemical_potential_less_that_with_no_outer_waters_kJ_per_mol": 14.1}]}, {"species": "[Ti(C₂H₃O₃)(OH)(H₂O)₄]²⁺", "spin": "singlet", "coordination_number": 6, "shape": "octahedral", "opposite_each_other": ["H₂O and H₂O", "H₂O and OH", "H₂O and alcohol O of C₂H₃O₃"], "bonds_to_the_centre": [{"donor": "alcohol O of C₂H₃O₃", "B3LYP-D4_lengths_Å": [1.765], "ωB97M-V_bond_orders": [1.19]}, {"donor": "OH", "B3LYP-D4_lengths_Å": [1.785], "ωB97M-V_bond_orders": [1.17]}, {"donor": "H₂O", "B3LYP-D4_lengths_Å": [2.044, 2.086, 2.124, 2.14], "ωB97M-V_bond_orders": [0.45, 0.39, 0.33, 0.32]}], "ωB97M-V_charges_e": {"Ti": 1.51, "C₂H₃O₃": -0.11, "H₂O, on average": 0.21, "OH": -0.24}, "the_ligands'_movable_protons_are_on": {"carboxyl O": 1}, "most_positive_proton": {"on": "O", "ωB97M-V_charge_e": 0.454, "B3LYP-D4_bond_length_Å": 0.973}, "ωB97M-V_levels_eV": {"highest filled": -11.288, "lowest empty": -0.496}, "ωB97M-V_dipole_D": 15.9, "ωB97M-V_SMD_solvation_energy_kJ_per_mol": -937.7, "CCSD_T1_diagnostic": 0.0226, "B3LYP-D4_zero_point_energy_kJ_per_mol": 448.8, "symmetry_number": 1, "searched": {"relaxations by the learned potential": 176, "constitutions ranked by DFT": 32, "forms that DFT began to relax": 9}, "other_forms": [{"form": "[Ti(C₂H₃O₃)(OH)(H₂O)₃]²⁺", "spin": "singlet", "shape": "octahedral", "donors": {"alcohol O of C₂H₃O₃": 1, "carboxyl O of C₂H₃O₃": 1, "H₂O": 3, "OH": 1}, "the_ligands'_movable_protons_are_on": {"carboxyl O": 1}, "free_energy_above_it_with_no_outer_waters_kJ_per_mol": {"ωB97M-V": -1.3, "PBE0-D3(BJ)": 1.9, "r²SCAN-D4": 2.9, "LC-ωPBE-D3(BJ)": -2.3}}, {"form": "[TiO(C₂H₄O₃)(H₂O)₄]²⁺", "spin": "singlet", "shape": "octahedral", "donors": {"carboxyl O of C₂H₄O₃": 1, "O": 1, "H₂O": 4}, "the_ligands'_movable_protons_are_on": {"alcohol O": 1, "carboxyl O": 1}, "free_energy_above_it_with_no_outer_waters_kJ_per_mol": {"ωB97M-V": 8.0, "PBE0-D3(BJ)": 16.7, "r²SCAN-D4": 24.0, "LC-ωPBE-D3(BJ)": 6.2}}], "B3LYP-D4_harmonic_wavenumbers_cm⁻¹": "35 60 86 106 117 132 143 166 173 193 205 211 218 241 252 273 276 320 327 340 348 353 356 423 433 448 468 478 560 601 607 636 667 681 725 755 825 881 898 1002 1166 1205 1256 1316 1393 1436 1559 1579 1586 1634 1732 3039 3098 3153 3683 3725 3735 3742 3761 3772 3803 3815 3820", "B3LYP-D4_atoms_Å": "Ti 0.000 0.000 0.000; O -0.145 -1.605 0.719; C -0.727 -2.527 1.582; C -0.457 -2.207 3.042; O 0.115 -1.208 3.449; O -0.930 -3.147 3.840; H -0.339 -3.538 1.372; H -1.823 -2.550 1.444; O -1.225 -0.329 -1.656; O -0.012 2.075 -0.454; O 1.446 -0.157 -1.035; O 0.843 0.656 1.742; O -1.912 0.472 0.839; H -0.763 -2.918 4.776; H -0.921 -0.040 -2.533; H -2.179 -0.144 -1.603; H -0.718 2.695 -0.207; H 0.356 2.377 -1.301; H 1.821 0.471 -1.676; H 0.753 1.578 2.034; H 0.621 0.041 2.499; H -2.056 0.250 1.775; H -2.397 1.295 0.665", "forms_compared_with_outer_waters": {"about": "Each is from its own search, and as DFT left it. Their free energies are by ωB97M-V and B3LYP-D4's vibrations, since the learned potential's were in doubt here.", "forms": [{"form": "[Ti(C₂H₃O₃)(OH)(H₂O)₄]²⁺", "spin": "singlet", "shape": "octahedral", "donors": {"alcohol O of C₂H₃O₃": 1, "H₂O": 4, "OH": 1}, "the_ligands'_movable_protons_are_on": {"carboxyl O": 1}, "free_energy_kJ_per_mol": 0}, {"form": "[TiO(C₂H₄O₃)(H₂O)₄]²⁺", "spin": "singlet", "shape": "octahedral", "donors": {"carboxyl O of C₂H₄O₃": 1, "O": 1, "H₂O": 4}, "the_ligands'_movable_protons_are_on": {"alcohol O": 1, "carboxyl O": 1}, "free_energy_kJ_per_mol": 12}]}, "its_clusters_with_outer_waters": [{"hydrogen_bonds_given_to_the_outer_waters": 9, "hydrogen_bonds_taken_from_them": 1, "ωB97M-V_charge_on_them_e": 0.79, "B3LYP-D4_bonds_to_the_centre_Å": {"alcohol O of C₂H₃O₃": [1.794], "OH": [1.776], "H₂O": [2.043, 2.055, 2.13, 2.139]}, "ωB97M-V_chemical_potential_less_that_with_no_outer_waters_kJ_per_mol": -56.2}], "the_first_cluster's_B3LYP-D4_atoms_Å": "Ti 0.000 0.000 0.000; O 0.064 -1.633 0.740; C -0.668 -2.652 1.338; C -1.059 -2.324 2.769; O -0.787 -1.267 3.330; O -1.733 -3.294 3.338; H -0.081 -3.587 1.355; H -1.598 -2.856 0.780; O -0.541 -0.766 -1.815; O -0.480 1.937 -0.771; O 1.686 0.323 -0.455; O 0.119 0.805 1.887; O -2.104 0.042 0.330; H -2.038 -3.044 4.275; H -0.452 -0.261 -2.667; H -1.424 -1.250 -1.872; H -1.443 2.104 -0.943; H -0.024 2.185 -1.628; H 2.137 1.173 -0.746; H -0.166 1.722 2.187; H -0.209 0.130 2.536; H -2.596 -0.228 1.141; H -2.668 0.686 -0.163; O 0.642 2.628 -3.092; H 0.306 3.474 -3.424; H 0.209 1.927 -3.639; O -4.215 -2.598 0.192; H -5.164 -2.745 0.068; H -4.147 -1.974 0.947; O -2.577 -2.747 5.745; H -3.547 -2.738 5.788; H -2.307 -1.861 6.038; O 0.911 4.055 0.478; H 0.321 3.411 0.029; H 0.688 4.917 0.093; O -3.309 0.376 -3.489; H -4.074 0.364 -4.084; H -3.289 -0.508 -3.039; O -3.843 -0.724 2.264; H -4.554 -0.071 2.368; H -3.630 -1.015 3.165; O -3.114 1.928 -1.279; H -3.302 1.472 -2.139; H -3.813 2.582 -1.134; O 2.755 2.623 -1.243; H 2.184 2.696 -2.036; H 2.331 3.231 -0.602; O -0.673 0.530 -4.161; H -0.440 0.032 -4.959; H -1.662 0.532 -4.109; O -0.432 3.232 2.734; H 0.038 3.724 2.020; H -1.362 3.497 2.656; O -2.877 -1.927 -2.106; H -3.372 -2.137 -1.275; H -2.825 -2.767 -2.622; O -2.707 -4.264 -3.534; H -1.790 -4.512 -3.734; H -3.142 -4.223 -4.401"}], "run_times": ["a search by a learned potential (OrbMol-v2, with a cheap continuum), with single points by B3LYP-D4 in C-PCM water in PySCF, 3 runs (3 to 20 atoms): 18 to 161 s each on 8 vCPUs (AMD EPYC, Intel Xeon).", "relaxation of the likeliest forms by B3LYP-D4 in C-PCM water, in PySCF, 4 runs (17 to 26 atoms): 184 to 959 s each on 8 vCPUs (AMD EPYC).", "a search by a learned potential (OrbMol-v2, with a cheap continuum), with single points and forces by B3LYP-D4 in C-PCM water in PySCF, 2 runs (20 to 26 atoms): 174 to 807 s each on 8 vCPUs (AMD EPYC, Intel Xeon).", "relaxation of the likeliest forms by B3LYP-D4 in C-PCM water, in PySCF, 2 runs (3 to 9 atoms): 17 to 101 s each on 4 vCPUs (AMD EPYC).", "vibrations by B3LYP-D4 in C-PCM water, in PySCF, 2 runs (3 to 9 atoms): 5 to 74 s each on 4 vCPUs (AMD EPYC).", "def2-TZVPD single points in PySCF, in four functionals in SMD water, and in ωB97M-V also in C-PCM and a vacuum, 15 runs (3 to 26 atoms): 11 to 1,317 s each on 4 vCPUs (AMD EPYC).", "vibrations by B3LYP-D4 in C-PCM water, in PySCF, 8 runs (17 to 23 atoms): 204 to 566 s each on 16 vCPUs (AMD EPYC, Intel Xeon).", "a search for forms with more bound waters by a learned potential (OrbMol-v2, with a cheap continuum), with single points by B3LYP-D4 in C-PCM water in PySCF, 2 runs (20 to 26 atoms): 55 to 106 s each on 8 vCPUs (AMD EPYC).", "a search of outer waters by a learned potential (OrbMol-v2, with a cheap continuum), 11 runs (45 to 59 atoms): 679 to 1,646 s each on 32 vCPUs (AMD EPYC, Intel Xeon).", "relaxation with outer waters by B3LYP-D4 in C-PCM water, in PySCF, 19 runs (45 to 59 atoms): 409 to 2,212 s each on 16 vCPUs (AMD EPYC, Intel Xeon).", "a search of outer waters by a learned potential (OrbMol-v2, with a cheap continuum), with a closed-shell stand-in for the centre, 8 runs (53 to 59 atoms): 1,383 to 2,131 s each on 32 vCPUs (AMD EPYC).", "def2-TZVPD single points in PySCF, in three functionals in SMD water, 9 runs (45 to 56 atoms): 509 to 1,744 s each on 16 vCPUs (AMD EPYC, Intel Xeon).", "vibrations with outer waters by B3LYP-D4 in C-PCM water, in PySCF, 13 runs (45 to 59 atoms): 1,393 to 2,832 s each on 32 vCPUs (AMD EPYC, Intel Xeon).", "def2-TZVPD single points in PySCF, in three functionals in SMD water, 2 runs (59 atoms): 906 to 1,001 s each on 32 vCPUs (AMD EPYC)."]}